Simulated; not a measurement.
{"formula": "C12H30O24Sm2", "space_group": "P-1", "property": "band gap", "method": {"name": "HSE06, without phonons or spin–orbit coupling", "program": "our DFT code", "known_error": "In our tests on crystals other than halides to which it gave 4 to 6 eV, HSE06 missed 14 measured band gaps by 0.4 eV on average, nearly always too narrow, and 28 edges of absorption by as much, either way."}, "notes": ["Real 4f levels can lie within the gap, and absorb light below it.", "Coordinates of k are in the reciprocal axes of the conventional cell.", "The remaining notes are on the crystal's structure and ground state.", "Sm is calculated as trivalent, with its 4f electrons held in the core, so their moment and levels are left out. Its PAW file is pslibrary's, regenerated with an added f projector that was set by agreement with VASP.", "Sm's empty 4f level may really lie below the conduction band, and narrow the gap."], "structure": {"cell": {"a": 6.025, "b": 10.432, "c": 10.996, "alpha": 70.43, "beta": 80, "gamma": 89.15}, "sites": [["Sm", "2i", 0.0071, 0.3723, 0.224], ["H", "2i", 0.029, 0.8981, 0.406], ["H", "2i", 0.076, 1.002, 0.2615], ["H", "2i", 0.1866, 0.6097, 0.4983], ["H", "2i", 0.1775, 0.463, 0.6044], ["H", "2i", 0.1843, 0.2235, 0.6505], ["H", "2i", 0.1654, 0.885, 0.032], ["H", "2i", 0.2239, 0.786, 0.319], ["H", "2i", 0.2816, 0.6601, 0.2752], ["H", "2i", 0.2946, 0.34, 0.4374], ["H", "2i", 0.3406, 0.4441, 0.9096], ["H", "2i", 0.3269, 0.0429, 0.4077], ["H", "2i", 0.4227, 0.2965, 0.632], ["H", "2i", 0.4372, 0.289, 0.3306], ["H", "2i", 0.4504, 0.5146, 0.7635], ["H", "2i", 0.4677, 0.0312, 0.0996], ["C", "2i", 0.1881, 0.6715, 0.0491], ["C", "2i", 0.2589, 0.8647, 0.588], ["C", "2i", 0.2813, 0.8149, 0.0035], ["C", "2i", 0.3463, 0.2244, 0.113], ["C", "2i", 0.3981, 0.9834, 0.4923], ["C", "2i", 0.4845, 0.8612, 0.9323], ["O", "2i", 0.0272, 0.9068, 0.3141], ["O", "2i", 0.0706, 0.8363, 0.5651], ["O", "2i", 0.0941, 0.6321, 0.9745], ["O", "2i", 0.1352, 0.5575, 0.5918], ["O", "2i", 0.1693, 0.1648, 0.1925], ["O", "2i", 0.1941, 0.5978, 0.166], ["O", "2i", 0.2762, 0.3074, 0.6018], ["O", "2i", 0.3071, 0.4765, 0.8207], ["O", "2i", 0.3107, 0.7029, 0.3388], ["O", "2i", 0.323, 0.3546, 0.3422], ["O", "2i", 0.3278, 0.7919, 0.6912], ["O", "2i", 0.3743, 0.3525, 0.0763]], "relaxed_in": "r²SCAN+rVV10", "starting_structure": "a measured one from the Crystallography Open Database"}, "values": {"band_gap_eV": 4.51, "gap_type": "indirect", "valence_top_at": "zone-boundary point k = (0, 0.5, 0.5)", "conduction_bottom_at": "zone-boundary point k = (0.5, −0.5, 0)", "least_direct_gap_eV": 4.63, "least_direct_gap_at": "zone-boundary point k = (0.5, 0, 0)"}, "ground_state": {"method": "r²SCAN+rVV10", "program": "our DFT code", "energy_above_hull_meV_per_atom": 88, "band_gap_eV": 3.32, "magnetic_order_without_4f_moments": "none"}, "notes_on_the_results": {"notes": ["The remaining notes are on the crystal's structure and ground state.", "Its volume ends 6% smaller than in the measured structure from which it began. The calculation leaves out thermal and zero-point expansion."]}, "run_times": {"this_property": ["Our DFT code, HSE06 single point with band energies (68 atoms, 12 k-points, bands at 6 k-points): 5.3 min on 32 vCPUs (AMD EPYC)."]}}